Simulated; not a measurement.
{"formula": "TlLaOSe", "space_group": "C2/m", "property": "relaxed structure and formation energy", "method": {"name": "r²SCAN+rVV10", "program": "our DFT code", "known_error": "On layered crystals in our tests, it missed measured formation enthalpies by 0.08 eV per atom and volumes by 1.9% on average. Its competing phases and elements may have used any of our builds. Put on one zero, their energies agreed within 0.13 meV per atom in nine of ten, but about one magnetic run in fifty ended in another state."}, "notes": ["The values with spin–orbit coupling rest on a further run, with no atom moved. All the others leave it out. In our tests on six compounds, our DFT code and VASP differed by 0.01 eV per atom on average in the coupling's effect on the formation energy.", "The hull is built from a list of measured and predicted phases of these elements, in the same method. Most of those were relaxed by a learned potential and then loosely by DFT, which in a few left the potential's cell as it was.", "Without spin–orbit coupling, which lowers free atoms of Tl, Pb, Bi and Po, the cohesive energy is too high.", "Our list of phases has no other structure of this formula, so none was compared.", "Without spin–orbit coupling, a narrow gap in r²SCAN+rVV10 of a compound of Sb, Te, Hg or Tl can be too wide as well as too narrow.", "With spin–orbit coupling a gap in r²SCAN+rVV10 is usually too narrow, so it needn't be nearer the real one than the gap without."], "values": {"formation_energy_eV_per_atom": -2.274, "energy_above_hull_meV_per_atom": 29, "cohesive_energy_eV_per_atom": 5.31, "band_gap_eV": 1.16, "gap_is_direct": false, "least_direct_gap_eV": 1.58, "density_g_per_cm3": 7.61, "volume_Å3_per_atom": 23.92, "magnetic_order": "none", "formation_energy_with_spin_orbit_eV_per_atom": -2.247, "band_gap_with_spin_orbit_eV": 0.97, "least_direct_gap_with_spin_orbit_eV": 1.41, "dimensions_of_bonding": 2, "is_polar": false, "nearest_neighbours_Å": {"La–O": 2.35, "Tl–Se": 3.06}, "neighbours": {"Tl": "4 Se (1 at 3.06, 2 at 3.27 and 1 at 3.50 Å), 1 La at 3.57 Å and 4 Tl (2 at 3.71 and 2 at 3.73 Å) [1 more Se at 4.10 Å]", "La": "4 O (2 at 2.35 and 2 at 2.36 Å), 4 Se (1 at 3.37, 2 at 3.39 and 1 at 3.45 Å) and 1 Tl at 3.57 Å [LaO₄Se₄ square antiprism]", "O": "4 La (2 at 2.35 and 2 at 2.36 Å)", "Se": "4 Tl (1 at 3.06, 2 at 3.27 and 1 at 3.50 Å) and 4 La (1 at 3.37, 2 at 3.39 and 1 at 3.45 Å)"}, "shortest_distances_of_other_pairs_Å": {"La–La": 3.77}, "lowest_mixture_of_other_formulas": [{"formula": "La2O2Se", "space_group": "P-3m1", "share_of_atoms": 0.625, "formation_energy_eV_per_atom": -3.43, "structure_is_from": "the Materials Project"}, {"formula": "Tl2Se", "space_group": "P3", "share_of_atoms": 0.375, "formation_energy_eV_per_atom": -0.424, "structure_is_by_analogy": true}], "energy_above_that_mixture_meV_per_atom": 29}, "structure": {"cell": {"a": 5.657, "b": 5.613, "c": 12.067, "beta": 92.88}, "sites": [["Tl", "4i", 0.239, 0, 0.3992], ["La", "4i", 0.2615, 0, 0.1043], ["O", "4g", 0, 0.2499, 0], ["Se", "4i", 0.2301, 0, 0.7383]], "relaxed_in": "r²SCAN+rVV10", "before_relaxation": {"source": "a calculated one from the Open Quantum Materials Database", "space_group": "P2_1/c", "cell": {"a": 12.023, "b": 5.659, "c": 5.788, "beta": 97.78}, "sites": [["Tl", "4e", 0.0977, 0.0266, 0.2581], ["La", "4e", 0.3965, 0.0003, 0.2205], ["O", "4e", 0.4999, 0.2498, 0.5003], ["Se", "4e", 0.2397, 0.5033, 0.2125]]}}, "notes_on_the_results": {"notes": ["DFT reaches this structure both by itself and after a learned potential has taken the relaxation's first steps. No distortion of lower symmetry was looked for, except any that an order of spins or orbitals brings, so the crystal may be unstable against one.", "The crystal's relaxation began in space group P2_1/c with 16 atoms in the primitive cell, and ended within 0.03 Å of the higher symmetry of space group C2/m.", "Through its 4 Se, Tl shares a face with 1 La, edges with 4 Tl and 4 La, and corners with 4 Tl (Tl–Se–Tl 118 to 119°) and 4 La. Through its 4 O and 4 Se, La shares faces with 1 Tl and 4 La, edges with 4 Tl and 4 La, and corners with 4 Tl and 4 La.", "The strongest bonds, judged by their lengths, form layers, and the shortest contact between those is Tl–Tl at 3.71 Å.", "The formation energy is relative to hcp Tl, double hcp La, O₂ molecules and trigonal Se.", "No moments survive from a start with parallel spins.", "The band gap is indirect, from a point near k = (0.23, 0, −0.5) to a point near k = (0, 0.78, 0). The least direct gap lies at Γ. Here k is in the reciprocal axes of the conventional cell."]}, "run_times": {"relaxation_and_ground_state": ["The learned potential PET-MAD, first guess at the structure, which DFT may not use (16 atoms): 9 s on 4 vCPUs (AMD EPYC).", "Our DFT code, r²SCAN+rVV10 single point, 4 runs: from 8 s (8 atoms, 32 k-points) to 31 s (16 atoms, 24 k-points, spin-polarised) on 4 vCPUs (Intel Xeon), summing to 81 s.", "Our DFT code, r²SCAN+rVV10 relaxation, 6 runs: from 9 s (16 atoms, 18 k-points, 5 steps) to 24 s (16 atoms, 100 k-points, 2 steps) on 16 vCPUs (Intel Xeon), summing to 93 s.", "Our DFT code, r²SCAN+rVV10 relaxation (8 atoms, 50 k-points, 5 steps): 18 s on 4 vCPUs (Intel Xeon).", "Our DFT code, r²SCAN+rVV10 single point with band energies (8 atoms, 50 k-points, bands at 88 k-points): 8 s on 16 vCPUs (Intel Xeon).", "Our DFT code, r²SCAN+rVV10 single point with band energies, 2 runs (8 atoms, 50 k-points): 12 s (bands at 15 k-points) and 17 s (bands at 57 k-points) on 4 vCPUs (Intel Xeon).", "Our DFT code, r²SCAN+rVV10+SOC single point with band energies, 2 runs (8 atoms, 32 k-points): 12 s (with a search for the band edges over many further k-points) and 14 s (bands at 14 k-points) on 16 vCPUs (Intel Xeon).", "Together these used 43 vCPU-minutes."]}}